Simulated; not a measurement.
{"formula": "InAl2CrSe6", "space_group": "C2/c", "property": "Bader charges", "method": {"name": "r²SCAN, with Bader's analysis of the density", "program": "our DFT code", "known_error": "In our tests on over 100 crystals, our DFT code's and VASP's mean charges of an element differed by 0.01 e in the median, and by about 0.3 e at most, in perchlorates, where our DFT code's match a calculation with all the electrons."}, "notes": ["Sites are numbered by element in the order of the structure's list, and are given only where an element's atoms differ by 0.05 e or more.", "A Bader charge is not an oxidation state: in a salt it's usually smaller, and in an alloy it also counts how the atoms share the space.", "Our own script averages the atoms' charges, and gives any maximum of the density on a bond between two like atoms of a non-metal or metalloid to those atoms.", "The remaining notes are on the crystal's structure and ground state.", "r²SCAN can choose the wrong magnetic order, or give one to a crystal that really has none."], "caution": "The crystal's structure or ground state is in some doubt; see the notes after the results.", "structure": {"cell": {"a": 12.554, "b": 11.523, "c": 6.676, "beta": 101.78}, "sites": [["In", "4e", 0, 0.2321, 0.25], ["Al", "8f", 0.1906, 0.0931, 0.7986], ["Cr", "4e", 0, 0.5888, 0.25], ["Se", "8f", 0.1097, 0.4198, 0.1179], ["Se", "8f", 0.128, 0.2678, 0.6216], ["Se", "8f", 0.1322, 0.0771, 0.1114]], "relaxed_in": "r²SCAN", "starting_structure": "a calculated one from the Alexandria database"}, "values": {"mean_charges_e": {"In": 1.29, "Al": 2.23, "Cr": 1.3, "Se": -1.18}, "charges_of_unlike_sites_e": {"Se1": -1.08, "Se2": -1.08, "Se3": -1.37}, "mean_basin_volumes_Å3": {"In": 16.7, "Al": 6.3, "Cr": 11.3, "Se": 32.6}}, "ground_state": {"method": "r²SCAN", "program": "our DFT code", "energy_above_hull_meV_per_atom": 78, "magnetic_order": "antiferromagnetic"}, "notes_on_the_results": {"notes": ["The remaining notes are on the crystal's structure and ground state.", "Without a U, the gap in r²SCAN of a compound with moments on an open d shell can be several times too narrow."]}, "run_times": {"this_property": ["Our DFT code, r²SCAN single point with Bader charges (40 atoms, 48 k-points, spin-polarised): 63 s on 16 vCPUs (AMD EPYC)."]}}